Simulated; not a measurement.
{"formula": "CdSe", "space_group": "P6_3mc", "property": "a dopant's or impurity's charge states, levels and formation energy", "of": {"defect": "Ta on Cd's site"}, "series": ["Guests on Cd's site in CdSe (P6_3mc)", "Ta on Cd's site in different crystals"], "results": {"r²SCAN+rVV10": {"method": {"name": "r²SCAN+rVV10 supercell at one k-point, searched from several starting structures in PBEsol, corrected for its size, and set against HSE06's band edges, with the energies of the states that are stable or nearly so from a larger supercell of 96 atoms at four k-points", "program": "VASP 6.6.1 for the supercells and the alignment of the band edges, and our DFT code for the host's permittivities, gap in HSE06 and competing phases, with our own scripts for the search, the relaxations and the size correction", "known_error": "As it's run here, against 33 measured levels of 4d and 5d metals on a site (21 in Si or Ge), this method was 0.18 eV off on average, or 14% of the gap (35% at worst), and mostly too high, where guessing mid-gap is 26% off. Any that it didn't find in the gap (5) count as at its edge. That passed our mark. The tests of the method as it's run here weren't blind: the calculation, and our rules for which values count, were refined after results on those cases had been seen, though nothing was fitted to them. Formation energies were checked only for 8 interstitial 3d metals in Si, and were 0.43 eV (16%) from measured ones on average, and mostly too low.", "formation_energies": "They are VASP's, all raised by 0.03 eV, which is our DFT code's difference from it on single points at a charge of +2, each with its own elements. That is because VASP's PAW files here are lighter."}, "values": {"host_band_gap_in_HSE06_eV": 1.58, "stable_charges": [3, 2, 1, 0], "further_charges_may_be_stable": true, "transition_levels": [{"charges": "+3/+2", "above_valence_band_eV": 0.67, "below_conduction_band_eV": 0.92}, {"charges": "+2/+1", "above_valence_band_eV": 1.05, "below_conduction_band_eV": 0.53}, {"charges": "+1/0", "above_valence_band_eV": null, "below_conduction_band_eV": null}], "formation_energy_with_fermi_level_at_valence_band_top_eV": {"+3": -0.92, "+2": -0.26, "+1": 0.8, "0": null}, "formation_energy_with_fermi_level_in_mid_gap_eV": 1.33, "growth_for_these_energies": {"favours_the_defect": "most", "chemical_potentials_from_elements_at_0_K_eV": {"Ta": -0.11, "Cd": -0.07}, "in_equilibrium_with": ["solid Ta₃Se₂ (structure by analogy)", "solid Ta₃Se₄ (structure by analogy)"]}, "unpaired_electrons": {"+3": 0, "+2": 1, "+1": 2}, "capture_of_a_carrier": {"check_of_the_relaxation_energy": {"method": "r²SCAN+rVV10 in VASP, on its own structures, corrected for each cell's size", "in_the_first_supercell_at_one_k_point_eV": 0.24, "in_96_atoms_with_four_k_points_eV": 0.29}, "charge_before": 3, "captures": "electron", "zero_phonon_line_eV": 0.92, "relaxation_energy_eV": 0.24, "mean_phonon_energy_meV": 22, "huang_rhys_factor": 11.0, "classical_barrier_to_nonradiative_capture_eV": 0.47, "emission_peak_if_radiative_eV": 0.67, "emission_width_at_300_K_eV": 0.27}}, "bader_charges": {"method": "Bader's partition of r²SCAN+rVV10's density in our DFT code, on VASP's structures and spins, in units of e. They are usually much smaller than formal charges.", "by_the_cell's_charge": {"+3": {"guest": 1.93, "atom_that_it_replaces": 0.82, "nearest_neighbours": [{"element": "Se", "count": 4, "mean_charge": -0.81, "in_the_perfect_crystal": -0.82}]}, "+2": {"guest": 1.75, "atom_that_it_replaces": 0.82, "nearest_neighbours": [{"element": "Se", "count": 4, "mean_charge": -0.86, "in_the_perfect_crystal": -0.82}]}, "+1": {"guest": 1.52, "atom_that_it_replaces": 0.82, "nearest_neighbours": [{"element": "Se", "count": 4, "mean_charge": -0.88, "in_the_perfect_crystal": -0.82}]}}}, "second_code": {"method": "Our DFT code repeated the stable states in r²SCAN+rVV10 as single points on VASP's structures and spins, with its own PAW files and its own energies of the elements. It then searched each for a lower electronic state, with the spin free and the atoms held. The structures, the band edges, any change in a larger supercell and any hydrogen-like estimate are taken from the first calculation, so those aren't checked.", "levels_above_valence_band": {"(+3/+2)": {"VASP_eV": 0.67, "dft_eV": 0.69, "difference_as_percent_of_the_gap": 1.2}, "(+2/+1)": {"VASP_eV": 1.05, "dft_eV": 1.06, "difference_as_percent_of_the_gap": 0.3}}, "formation_energy_from_the_elements_in_mid_gap": {"VASP_eV": 1.25, "dft_eV": 1.28, "difference_as_percent": 2.1}, "search_by_charge": {"+3": "It found no state more than 0.05 eV lower.", "+2": "It found no state more than 0.05 eV lower.", "+1": "It found no state more than 0.05 eV lower."}}, "g0w0": {"method": "Our DFT code ran G₀W₀ from r²SCAN, without spin–orbit coupling, on the host's own cell, with a k-mesh of 4×4×3, and on the defect's closed shells, with the supercell's 48 sites and one k-point. A closed shell's quasiparticle gives the level with the atoms held, and our own code corrects that for the cell's size, taking its charge as a point. VASP's energy of the relaxation that follows is added where an electron leaves, and subtracted where one arrives. A level that takes several electrons at once is the mean of its steps. These levels weren't converged in the cell's size or checked against measurements, and a d or f level can depend strongly on the functional from which G₀W₀ starts.", "host's_gap_eV": 1.81, "levels": {"(+3/+2)": {"r²SCAN+rVV10's_level_as_percent_of_HSE06's_gap": 42, "G₀W₀'s_level_above_its_valence_band_eV": 0.91, "as_percent_of_its_gap": 50, "steps": [{"from_charge": 3, "to_charge": 2, "G₀W₀'s_level_with_the_atoms_held_eV": 1.13, "r²SCAN+rVV10's_relaxation_energy_eV": 0.24, "change_in_a_larger_supercell_eV": 0.02}]}}}}, "HSE06": {"method": {"name": "HSE06 supercell at one k-point, with the atoms relaxed from where r²SCAN+rVV10 left them after a search in PBEsol, and corrected for its size, with r²SCAN+rVV10's changes of energy in a larger supercell of 96 atoms at four k-points", "program": "Our DFT code, after the semilocal runs in VASP 6.6.1, with our own scripts for the search, the relaxations and the size correction", "known_error": "As it's run here, against 33 measured levels of 4d and 5d metals on a site (21 in Si or Ge), this method was 0.12 eV off on average, or 10% of the gap (32% at worst), and mostly too high, where guessing mid-gap is 26% off. Any that it didn't find in the gap (6) count as at its edge. That passed our mark. The tests of the method as it's run here weren't blind: the calculation, and our rules for which values count, were refined after results on those cases had been seen, though nothing was fitted to them."}, "values": {"host_band_gap_eV": 1.58, "stable_charges": [3, 2, 1, 0], "further_charges_may_be_stable": true, "transition_levels": [{"charges": "+3/+2", "above_valence_band_eV": 0.65, "below_conduction_band_eV": 0.94}, {"charges": "+2/+1", "above_valence_band_eV": 1.06, "below_conduction_band_eV": 0.53}, {"charges": "+1/0", "above_valence_band_eV": null, "below_conduction_band_eV": null}]}}, "DD-RSH-CAM": {"method": {"name": "DD-RSH-CAM supercell at one k-point, with the atoms relaxed from where r²SCAN+rVV10 left them after a search in PBEsol, and corrected for its size, with r²SCAN+rVV10's changes of energy in a larger supercell of 96 atoms at four k-points", "program": "Our DFT code, after the semilocal runs in VASP 6.6.1, with our own scripts for the search, the relaxations and the size correction", "known_error": "As it's run here, against 31 measured levels of 4d and 5d metals on a site (21 in Si or Ge), this method was 0.17 eV off on average, or 13% of the gap (32% at worst), and mostly too high, where guessing mid-gap is 25% off. Any that it didn't find in the gap (6) count as at its edge. That passed our mark. It gave no value for 2 more. The tests of the method as it's run here weren't blind: the calculation, and our rules for which values count, were refined after results on those cases had been seen, though nothing was fitted to them."}, "values": {"host_band_gap_eV": 2.1, "stable_charges": [3, 2, 1, 0], "further_charges_may_be_stable": true, "transition_levels": [{"charges": "+3/+2", "above_valence_band_eV": 0.8, "below_conduction_band_eV": 1.3}, {"charges": "+2/+1", "above_valence_band_eV": 1.21, "below_conduction_band_eV": 0.89}, {"charges": "+1/0", "above_valence_band_eV": null, "below_conduction_band_eV": null}], "capture_of_a_carrier": {"check_of_the_relaxation_energy": {"method": "r²SCAN+rVV10 in VASP, on its own structures, corrected for each cell's size", "in_the_first_supercell_at_one_k_point_eV": 0.32, "in_96_atoms_with_four_k_points_eV": 0.33}, "charge_before": 1, "captures": "hole", "zero_phonon_line_eV": 1.21, "relaxation_energy_eV": 0.37, "mean_phonon_energy_meV": 24, "huang_rhys_factor": 15.0, "classical_barrier_to_nonradiative_capture_eV": 0.49, "emission_peak_if_radiative_eV": 0.84, "emission_width_at_300_K_eV": 0.34}}}}, "formation_energy_from_the_elements_in_mid_gap": {"about": "The guest comes from its element at 0 K, and any atom that it replaces returns to its own, so no compound limits their chemical potentials. The Fermi level is in the middle of HSE06's gap, and each method has its own lowest charge there. The elements have r²SCAN's structures and magnetic orders in each method, but for weak moments and moves worth under 0.05 eV, and any change that r²SCAN found in a larger supercell is added in each. Unless it's noted otherwise, the r²SCAN and rev-vdW-DF2 values are VASP's, shifted by our DFT code's difference from it on single points in r²SCAN. The HSE06 value comes from the same code and supercells as its levels, with no dispersion forces. The rev-vdW-DF2 value comes from single points in VASP on r²SCAN's structures and spins, at each charge within 0.5 eV of the lowest in r²SCAN. HSE06's and rev-vdW-DF2's formation energies haven't been checked against measurements. The charge in mid-gap is +2 in r²SCAN+rVV10, +2 in HSE06, +3 in rev-vdW-DF2. HSE06's value rests on elemental Ta, and a hybrid is poorly suited to a metal with partly filled d bands.", "r²SCAN+rVV10": {"program": "VASP, shifted towards our DFT code", "charge": 2, "energy_eV": 1.28}, "HSE06": {"program": "our DFT code", "charge": 2, "energy_eV": 1.16, "by_charge_with_fermi_level_at_valence_band_top_eV": {"+3": -1.08, "+2": -0.43, "+1": 0.63}}, "rev-vdW-DF2": {"program": "VASP, shifted towards our DFT code", "charge": 3, "energy_eV": 1.27}, "agreement": {"on_the_sign": "they agree", "spread_eV": 0.12, "spread_as_percent_of_the_mean_size": 10}}, "explaining_quantities": {"about": "These are for the first supercell, and the charges that came out stable, except those whose energy is only an estimate. Each functional relaxes from the last one's structure, and stops once it's predicted to gain under 8 meV more (16 in r²SCAN, after its first step), so distances may be a few hundredths of an Å off its own minimum, or still the last one's. One k-point can split bonds that should be equal, by as much as 6% for a soft centre in a narrow gap, and so a splitting of that size doesn't show a real distortion. A guest's move off its site may be false too. Orbitals are Kohn–Sham ones at the supercell's one k-point, which misses the band edges, and count from that functional's own valence-band top with no correction for the cell's charge, so they aren't transition levels. The nearest atoms needn't all be bonded.", "host_band_edges_on_r²SCAN+rVV10's_structure_with_the_mean_potentials_aligned": {"r²SCAN+rVV10": {"valence_band_top_eV": 0.0, "conduction_band_bottom_eV": 1.07}, "HSE06": {"valence_band_top_eV": -0.29, "conduction_band_bottom_eV": 1.3}}, "host_static_permittivity_in_r²SCAN_principal_values": [9.4, 9.4, 9.9], "r²SCAN+rVV10": {"moments_and_shares": "within VASP's atomic spheres", "nearest_atoms_of_the_replaced_atom_Å": {"Se": [2.64, 2.64, 2.64, 2.65]}, "by_charge": {"+3": {"no_atom_moved_in_this_functional": true, "nearest_atoms_Å": {"Se": [2.43, 2.43, 2.43, 2.43]}, "guest_off_its_site_Å": 0.02, "largest_move_of_a_host_atom_Å": 0.24, "the_cell's_moment_μB": 0, "highest_filled_orbital": {"eV": -0.36, "percent_on_the_guest": 1}, "lowest_empty_orbital": {"eV": 1.23, "percent_on_the_guest": 68}}, "+2": {"no_atom_moved_in_this_functional": true, "nearest_atoms_Å": {"Se": [2.46, 2.46, 2.47, 2.47]}, "guest_off_its_site_Å": 0.02, "largest_move_of_a_host_atom_Å": 0.19, "the_cell's_moment_μB": 1, "moment_on_the_guest_μB": 0.66, "highest_filled_orbital": {"eV": 0.93, "percent_on_the_guest": 68}, "lowest_empty_orbital": {"eV": 1.35, "percent_on_the_guest": 70}}, "+1": {"nearest_atoms_Å": {"Se": [2.54, 2.54, 2.54, 2.55]}, "guest_off_its_site_Å": 0.03, "largest_move_of_a_host_atom_Å": 0.13, "the_cell's_moment_μB": 2, "moment_on_the_guest_μB": 1.28, "highest_filled_orbital": {"eV": 1.12, "percent_on_the_guest": 71}, "lowest_empty_orbital": {"eV": 1.97, "percent_on_the_guest": 16}}}}, "HSE06": {"moments_and_shares": "Hirshfeld's and Voronoi's, in our DFT code", "nearest_atoms_of_the_replaced_atom_Å": {"Se": [2.64, 2.64, 2.64, 2.65]}, "by_charge": {"+3": {"nearest_atoms_Å": {"Se": [2.41, 2.41, 2.41, 2.42]}, "guest_off_its_site_Å": 0.02, "largest_move_of_a_host_atom_Å": 0.25, "the_cell's_moment_μB": 0, "highest_filled_orbital": {"eV": -0.39, "percent_on_the_guest": 1}, "lowest_empty_orbital": {"eV": 1.85, "percent_on_the_guest": 50}}, "+2": {"nearest_atoms_Å": {"Se": [2.48, 2.48, 2.48, 2.49]}, "guest_off_its_site_Å": 0.02, "largest_move_of_a_host_atom_Å": 0.17, "the_cell's_moment_μB": 1, "moment_on_the_guest_μB": 0.77, "highest_filled_orbital": {"eV": 0.77, "percent_on_the_guest": 53}, "lowest_empty_orbital": {"eV": 1.94, "percent_on_the_guest": 56}}, "+1": {"no_atom_moved_in_this_functional": true, "nearest_atoms_Å": {"Se": [2.54, 2.54, 2.54, 2.55]}, "guest_off_its_site_Å": 0.03, "largest_move_of_a_host_atom_Å": 0.13, "the_cell's_moment_μB": 2, "moment_on_the_guest_μB": 1.52, "highest_filled_orbital": {"eV": 1.06, "percent_on_the_guest": 57}, "lowest_empty_orbital": {"eV": 2.51, "percent_on_the_guest": 10}}}}, "DD-RSH-CAM": {"moments_and_shares": "Hirshfeld's and Voronoi's, in our DFT code", "nearest_atoms_of_the_replaced_atom_Å": {"Se": [2.64, 2.64, 2.64, 2.65]}, "by_charge": {"+3": {"nearest_atoms_Å": {"Se": [2.42, 2.42, 2.42, 2.42]}, "guest_off_its_site_Å": 0.02, "largest_move_of_a_host_atom_Å": 0.25, "the_cell's_moment_μB": 0, "highest_filled_orbital": {"eV": -0.39, "percent_on_the_guest": 1}, "lowest_empty_orbital": {"eV": 2.28, "percent_on_the_guest": 51}}, "+2": {"nearest_atoms_Å": {"Se": [2.48, 2.48, 2.48, 2.49]}, "guest_off_its_site_Å": 0.02, "largest_move_of_a_host_atom_Å": 0.18, "the_cell's_moment_μB": 1, "moment_on_the_guest_μB": 0.79, "highest_filled_orbital": {"eV": 0.65, "percent_on_the_guest": 51}, "lowest_empty_orbital": {"eV": 2.38, "percent_on_the_guest": 55}}, "+1": {"no_atom_moved_in_this_functional": true, "nearest_atoms_Å": {"Se": [2.54, 2.54, 2.54, 2.55]}, "guest_off_its_site_Å": 0.03, "largest_move_of_a_host_atom_Å": 0.13, "the_cell's_moment_μB": 2, "moment_on_the_guest_μB": 1.55, "highest_filled_orbital": {"eV": 0.94, "percent_on_the_guest": 56}, "lowest_empty_orbital": {"eV": 3.04, "percent_on_the_guest": 10}}}}}, "structure": {"host": {"relaxed_in": "r²SCAN+rVV10", "relaxed_by": "our DFT code", "cell": {"a": 4.316, "c": 7.043}, "sites": [["Cd", "2b", "1/3", "2/3", 0], ["Se", "2b", "1/3", "2/3", 0.3757]], "starting_structure": "a measured one from the Crystallography Open Database"}, "defect_in_r²SCAN+rVV10": {"supercell_vectors_Å": [[8.633, 0.0, -7.043], [-4.316, 7.476, -7.043], [4.316, 7.476, 7.043]], "the_16_nearest_atoms_from_the_guest_by_charge_Å": {"+3": [["Se", 0.01, -0.02, 2.43], ["Se", 0.0, 2.29, -0.81], ["Se", 1.98, -1.16, -0.8], ["Se", -2.0, -1.15, -0.79], ["Cd", -0.02, 2.59, 3.54], ["Cd", 0.02, 2.47, -3.64], ["Cd", -2.25, -1.32, 3.55], ["Cd", -2.16, -1.25, -3.63], ["Cd", 2.27, 3.78, 0.08], ["Cd", 2.15, -1.26, -3.64], ["Cd", 4.41, 0.07, 0.04], ["Cd", -4.42, 0.06, 0.07], ["Cd", -2.28, 3.79, 0.03], ["Cd", 2.28, -1.3, 3.55], ["Cd", -2.15, -3.86, 0.03], ["Se", 0.0, -0.02, -4.43]], "+2": [["Se", 2.01, -1.19, -0.78], ["Se", -0.03, 2.33, -0.81], ["Se", -2.03, -1.15, -0.82], ["Se", -0.01, -0.01, 2.47], ["Cd", 0.02, 2.47, -3.57], ["Cd", 2.14, -1.25, -3.58], ["Cd", -2.16, -1.24, -3.57], ["Cd", -0.02, 2.55, 3.53], ["Cd", 4.35, 0.05, 0.02], ["Cd", -2.2, -1.29, 3.53], ["Cd", 2.22, 3.75, 0.06], ["Cd", -4.37, 0.04, 0.07], ["Cd", 2.24, -1.28, 3.54], ["Cd", 2.14, -3.82, 0.07], ["Cd", -2.24, 3.76, 0.02], ["Cd", -2.16, -3.81, 0.02]], "+1": [["Se", -2.08, -1.2, -0.82], ["Se", 2.09, -1.2, -0.8], ["Se", 0.01, 2.41, -0.81], ["Se", 0.01, 0.01, 2.55], ["Cd", -2.14, -1.23, -3.53], ["Cd", 0.02, 2.48, -3.51], ["Cd", 2.16, -1.24, -3.51], ["Cd", -4.33, 0.02, 0.06], ["Cd", -2.16, -1.26, 3.55], ["Cd", -2.15, -3.77, 0.03], ["Cd", 2.21, 3.74, 0.07], ["Cd", 2.16, -3.77, 0.07], ["Cd", 2.19, -1.24, 3.54], ["Cd", -2.19, 3.75, 0.02], ["Cd", 4.35, 0.02, 0.04], ["Cd", 0.0, 2.53, 3.54]]}}}, "notes": {"on all the methods": ["Charges from +3 to +1 were calculated, in a supercell of 48 atoms whose images lie 11.1 Å apart. There, at one mean-value k-point, away from Γ, VASP relaxed 32 defect structures with PBEsol, and then, with r²SCAN+rVV10, the best at each charge that the defect held. A relaxation stops, often at its first step in the second functional, once it is predicted to gain under 4 meV more in the first or 8 meV in the second (16 after its first step), and that gain is counted. One that runs out of steps may have up to 50 meV left. The size correction (after Kumagai and Oba) uses a static permittivity of 9.4 to 10.0 by axis. Of the structures in PBEsol, 20 began from random distortions, at charges of +3, +2 and +1. Where PBEsol left other forms near the best there, the lowest few were relaxed in r²SCAN+rVV10 too. That stage found no clearly lower state that is counted.", "Only the nearest neighbours are listed, so longer bonds may be left out.", "Every value leaves out spin–orbit coupling, which in r²SCAN+rVV10 narrows the host's gap by 0.12 eV (11%). It is strong in the 5d shell of Ta, so any level or spin that involves that shell is less sure.", "The host was relaxed with its symmetry kept. On a coarser k-mesh that both codes took, VASP's gap with the supercell's PAW files differs from our DFT code's in HSE06 by −0.005 eV (−0.3%), and in DD-RSH-CAM by +0.011 eV (+0.5%).", "DD-RSH-CAM's share of exact exchange comes from the electronic permittivity in r²SCAN, and wasn't made self-consistent. Fitted to the screening in the random-phase approximation on r²SCAN's bands, its inverse range is 1.19 Å⁻¹.", "The search can still miss a lower structure. In 91 settled defects of a random sample, twelve further random starting structures at each charge that they held lowered the least energy at some Fermi level by over 0.1 eV in 11, in r²SCAN's first supercell. The median of those falls was 0.4 eV (17% of the gap), and the largest 1.9 eV. Counting unstable charges too, 27 of 424 states fell by over 0.1 eV. This record's values include no such further random structures.", "To scale any error here, 0.1 eV is 6.3% of this crystal's gap in HSE06. The tests and other runs of ours that the methods' notes cite mostly used earlier builds of the programs."], "on r²SCAN+rVV10": ["Aligned by the mean electrostatic potential, HSE06's valence-band top lies 0.29 eV below r²SCAN+rVV10's, and its conduction-band bottom 0.22 eV above r²SCAN+rVV10's, whose gap is 1.07 eV with the supercell's settings. Unless it is said below, a deep level stays put while those edges move, so its depth changes by that edge's shift.", "With r²SCAN+rVV10, VASP also relaxed the states that are stable or nearly so in a larger supercell, of 96 atoms whose images lie 14.1 Å apart, and corrected them likewise. That changed their energies by +0.01 eV at +3, +0.03 eV at +2 and +0.01 eV at +1. In that cell they and the perfect crystal were last relaxed with four k-points in place of one, which by itself changed their energies by up to 0.01 eV. The results include those changes, while the structures and the relaxation that follows a capture are the first cell's. Any other charge takes the change of the nearest one that was repeated. Counting from the valence-band top, the first cell alone gave (+3/+2) at 0.65 eV; (+2/+1) at 1.07 eV; (+1/0) not settled.", "The level (+1/0) isn't given: a further electron may well be held like the one before it, but this method can't show how deeply. It isn't known whether the defect can turn negative.", "At a charge of +3, it has 4 Se at 2.43 Å, where Cd had 4 Se at 2.64 Å. At a charge of +2, with one unpaired electron and 85% of the atoms' spin on one Ta, it has 4 Se at 2.47 Å, where Cd had 4 Se at 2.64 Å. At a charge of +1, with two unpaired electrons and 86% of the atoms' spin on one Ta, it has 4 Se at 2.54 Å, where Cd had 4 Se at 2.64 Å.", "At a charge of +3 the defect can capture an electron from the conduction-band bottom, which frees 0.92 eV. The atoms then move, by 2.2 amu^½ Å in mass-weighted distance, and give 0.24 eV to phonons, so the emission peaks at 0.67 eV. Of that relaxation, 0.05 eV is the correction for the cell's size, mostly for the ions' polarisation beyond it. The motion and its forces are only those within the cell. By the forces that set off that motion, the phonons' mean energy is 22 meV, and so the Huang–Rhys factor is 11. That makes the band 0.17 eV wide at half its height in the cold, and 0.27 eV at 300 K. The two states' parabolas cross 0.47 eV up, which is the classical barrier to capture without light. Any error in HSE06's gap passes into these energies. Stiff modes rule the phonons' mean energy, so the Huang–Rhys factor is a lower bound. This isn't the light of a transition within Ta's own d or f shells, which wasn't calculated. In our tests of an earlier version of this method in GaN, emission peaks were 0.15 to 0.9 eV too low, or 4 to 26% of its gap.", "Where Ta has a partly filled d or f shell, its levels are less sure, since r²SCAN misplaces such a shell.", "These numbers aren't settled, and are only for information. With the Fermi level at the valence-band top, the formation energy came out at 2.37 eV or less at a charge of 0. A bound isn't a run's energy, but that of the next charge with a weakly bound carrier added.", "With the Fermi level less than 0.31 eV above the valence-band top its energy is below zero, so it would form until it had pushed the Fermi level back.", "The size correction reaches 1.6 eV in the first supercell, so the energy at a charge of +3 is less sure.", "The chemical potentials rest on energies at 0 K in r²SCAN+rVV10, by our DFT code, of the elements, the host and any competing phases, each relaxed within its symmetry and searched for lower magnetic states in small cells. Those phases were picked from lists of known and predicted crystals by earlier calculations and learned potentials' estimates, so one may have been missed. Unmeasured cells that seem to be only the host with a little of the guest weren't counted.", "The potentials depend on a compound of which our lists have no measured structure. If it isn't really so stable, the defect would usually cost less."], "on HSE06": ["Our DFT code then relaxed the perfect cell and three of the defect's structures in HSE06, on the same lattice but without dispersion forces. The perfect cell's atoms hardly moved. The valence-band top and the gap of 1.58 eV are HSE06's by our DFT code for the crystal's own cell, whose atoms were relaxed likewise, but on a k-mesh and with its symmetry kept. That hardly changed the gap.", "At each structure's end our DFT code searched for a lower electronic state, with the net spin free. The atoms were held in that search, so it can miss a state that is lower only once they have moved. For the states that count it found none more than 0.03 eV lower.", "With r²SCAN+rVV10, VASP also relaxed the states that are stable or nearly so in a larger supercell, of 96 atoms whose images lie 14.1 Å apart, and corrected them likewise. That changed their energies by +0.01 eV at +3, +0.03 eV at +2 and +0.01 eV at +1. In that cell they and the perfect crystal were last relaxed with four k-points in place of one, which by itself changed their energies by up to 0.01 eV. HSE06 wasn't run in that cell, and its energies at those charges are given the same changes. Any other charge takes the change of the nearest one that was repeated.", "As the Fermi level rises through the gap, the defect's charge goes from +3 to +2, then +1, then 0. (+3/+2) lies 0.65 eV above the valence-band top and 0.94 eV below the conduction-band bottom. (+2/+1) lies 1.06 eV above the valence-band top and 0.53 eV below the conduction-band bottom. (+1/0) isn't settled: at a charge of 0, a further electron may well be held like the one before it, but this method can't show by how much. It isn't known whether the defect can turn negative.", "Counting from the valence-band top, the study from r²SCAN+rVV10's energies, in the same gap, has (+3/+2) at 0.67 eV; (+2/+1) at 1.06 eV; (+1/0) not settled.", "At a charge of +3, it has 4 Se at 2.41 Å, where Cd had 4 Se at 2.64 Å. At a charge of +2, with one unpaired electron and 77% of the atoms' spin on one Ta, it has 4 Se at 2.49 Å, where Cd had 4 Se at 2.64 Å. At a charge of +1, with two unpaired electrons and 76% of the atoms' spin on one Ta, it has 4 Se at 2.54 Å, where Cd had 4 Se at 2.64 Å.", "The defect's own relaxation in HSE06 gained 0.01 eV at +3, 0.01 eV at +2 and 0.00 eV at +1.", "At a charge of +3 the defect can capture an electron from the conduction-band bottom, which frees 0.94 eV. The atoms then move, by 2.6 amu^½ Å in mass-weighted distance, and give 0.30 eV to phonons, so the emission peaks at 0.63 eV. Of that relaxation, 0.03 eV is the correction for the cell's size, mostly for the ions' polarisation beyond it. The motion and its forces are only those within the cell. By the forces that set off that motion, the phonons' mean energy is 24 meV, and so the Huang–Rhys factor is 12. That makes the band 0.20 eV wide at half its height in the cold, and 0.31 eV at 300 K. The two states' parabolas cross 0.33 eV up, which is the classical barrier to capture without light. Any error in HSE06's gap passes into these energies. Stiff modes rule the phonons' mean energy, so the Huang–Rhys factor is a lower bound. This isn't the light of a transition within Ta's own d or f shells, which wasn't calculated. This hybrid's light, as it's calculated here, wasn't checked against measurement.", "Where Ta has a partly filled d or f shell, its levels are less sure, since its starting structures and spins come from semilocal functionals, and a hybrid too can misplace such a shell."], "on DD-RSH-CAM": ["Our DFT code then relaxed the perfect cell and three of the defect's structures in DD-RSH-CAM, on the same lattice but without dispersion forces. The perfect cell's atoms hardly moved. The valence-band top and the gap of 2.10 eV are DD-RSH-CAM's by our DFT code for the crystal's own cell, whose atoms were relaxed likewise, but on a k-mesh and with its symmetry kept. That hardly changed the gap. DD-RSH-CAM's share of exact exchange falls from 100% at short range to 16% at long range, which is the inverse of the crystal's electronic permittivity, and is half way between at 0.4 Å.", "At each structure's end our DFT code searched for a lower electronic state, with the net spin free. The atoms were held in that search, so it can miss a state that is lower only once they have moved. For the states that count it found none more than 0.03 eV lower.", "With r²SCAN+rVV10, VASP also relaxed the states that are stable or nearly so in a larger supercell, of 96 atoms whose images lie 14.1 Å apart, and corrected them likewise. That changed their energies by +0.01 eV at +3, +0.03 eV at +2 and +0.01 eV at +1. In that cell they and the perfect crystal were last relaxed with four k-points in place of one, which by itself changed their energies by up to 0.01 eV. DD-RSH-CAM wasn't run in that cell, and its energies at those charges are given the same changes. Any other charge takes the change of the nearest one that was repeated.", "As the Fermi level rises through the gap, the defect's charge goes from +3 to +2, then +1, then 0. (+3/+2) lies 0.80 eV above the valence-band top and 1.30 eV below the conduction-band bottom. (+2/+1) lies 1.21 eV above the valence-band top and 0.89 eV below the conduction-band bottom. (+1/0) isn't settled: at a charge of 0, a further electron may well be held like the one before it, but this method can't show by how much. It isn't known whether the defect can turn negative.", "Counting from the valence-band top, the study from r²SCAN+rVV10's energies, in HSE06's gap of 1.6 eV, has (+3/+2) at 0.67 eV; (+2/+1) at 1.06 eV; (+1/0) not settled. That puts (+3/+2) 0.92 eV and (+2/+1) 0.53 eV below HSE06's conduction-band bottom.", "At a charge of +3, it has 4 Se at 2.42 Å, where Cd had 4 Se at 2.64 Å. At a charge of +2, with one unpaired electron and 79% of the atoms' spin on one Ta, it has 4 Se at 2.48 Å, where Cd had 4 Se at 2.64 Å. At a charge of +1, with two unpaired electrons and 77% of the atoms' spin on one Ta, it has 4 Se at 2.54 Å, where Cd had 4 Se at 2.64 Å.", "The defect's own relaxation in DD-RSH-CAM gained 0.01 eV at +3, 0.01 eV at +2 and 0.00 eV at +1.", "At a charge of +1 the defect can capture a hole from the valence-band top, which frees 1.21 eV. The atoms then move, by 2.3 amu^½ Å in mass-weighted distance, and give 0.37 eV to phonons, so the emission peaks at 0.84 eV. Of that relaxation, 0.13 eV is the correction for the cell's size, mostly for the ions' polarisation beyond it. The motion and its forces are only those within the cell. By the forces that set off that motion, the phonons' mean energy is 24 meV, and so the Huang–Rhys factor is 15. That makes the band 0.22 eV wide at half its height in the cold, and 0.34 eV at 300 K. The two states' parabolas cross 0.49 eV up, which is the classical barrier to capture without light. Any error in DD-RSH-CAM's gap passes into these energies. Stiff modes rule the phonons' mean energy, so the Huang–Rhys factor is a lower bound. This isn't the light of a transition within Ta's own d or f shells, which wasn't calculated. This hybrid's light, as it's calculated here, wasn't checked against measurement.", "Where Ta has a partly filled d or f shell, its levels are less sure, since its starting structures and spins come from semilocal functionals, and a hybrid too can misplace such a shell."]}, "run_times": ["HSE06 single point, with a search for lower states, in our DFT code, 2 runs (48 atoms): 189 to 879 s each on 8 vCPUs (AMD EPYC).", "HSE06 relaxation, with a search for lower states, in our DFT code, 4 runs (48 atoms): 92 to 1,099 s each on 8 vCPUs (AMD EPYC, Intel Xeon).", "HSE06 band edges of the host in our DFT code (4 atoms): 6 s on 16 vCPUs (AMD EPYC).", "HSE06 relaxation of the host's own cell in our DFT code (4 atoms): 55 s on 8 vCPUs (Intel Xeon).", "DD-RSH-CAM single point, with a search for lower states, in our DFT code, 2 runs (48 atoms): 236 to 1,441 s each on 8 vCPUs (AMD EPYC).", "DD-RSH-CAM relaxation, with a search for lower states, in our DFT code, 4 runs (48 atoms): 107 to 2,071 s each on 8 vCPUs (AMD EPYC, Intel Xeon).", "DD-RSH-CAM band edges of the host in our DFT code (4 atoms): 9 s on 16 vCPUs (AMD EPYC).", "DD-RSH-CAM relaxation of the host's own cell in our DFT code (4 atoms): 51 s on 8 vCPUs (Intel Xeon).", "HSE06 single point of a reference in our DFT code, 2 runs (1 to 2 atoms): 13 to 17 s each on 8 vCPUs (AMD EPYC).", "r²SCAN+rVV10 single point, with a search for lower states, in our DFT code, 4 runs (48 atoms): 43 to 175 s each on 8 vCPUs (AMD EPYC).", "r²SCAN+rVV10 single point of a reference in our DFT code, 2 runs (1 to 2 atoms): 4 to 7 s each on 8 vCPUs (AMD EPYC, Intel Xeon).", "G₀W₀ of the host in our DFT code (4 atoms): 16 s on 16 vCPUs (AMD EPYC).", "G₀W₀ of a doped supercell in our DFT code (48 atoms): 159 s on 16 vCPUs (AMD EPYC)."]}